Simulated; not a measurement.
{"formula": "Mg6RhAg", "space_group": "I4/mmm", "property": "plasma frequency and Fermi velocity", "method": {"name": "r²SCAN", "program": "The DFT code and BoltzTraP2 26.3.1", "known_error": "In our tests on 28 metals, its plasma frequencies missed the measured ones by 13% in the median and were mostly too high, most of all in the magnets Fe and FeSn, at 1.7 and 2.6 times the measured."}, "notes": ["BoltzTraP2 interpolated the bands from 840 irreducible k-points. The sums over the Fermi surface are at 300 K, without spin–orbit coupling. The plasma frequency is Drude's, unscreened. All electrons are taken to have one mean free path λ, which isn't calculated. Correlations that make electrons heavier are left out."], "structure": {"cell": {"a": 4.598, "c": 14.49}, "sites": [["Mg", "4e", 0, 0, 0.2428], ["Mg", "8g", 0, 0.5, 0.1044], ["Rh", "2a", 0, 0, 0], ["Ag", "2b", 0, 0, 0.5]], "relaxed_in": "r²SCAN", "starting_structure": "a calculated one from the Alexandria database"}, "values": {"plasma_frequency_eV": 5.86, "rms_fermi_velocity_1e5_m_per_s": 8.87, "resistivity_times_mean_free_path_1e-16_ohm_m2": 13.3, "lowest_plasma_frequency_eV": 4.15, "highest_plasma_frequency_eV": 6.54, "resistivity_times_mean_free_path_along_best_axis_1e-16_ohm_m2": 10.8, "resistivity_times_mean_free_path_along_worst_axis_1e-16_ohm_m2": 24.2}, "ground_state": {"method": "r²SCAN", "program": "dft", "energy_above_hull_meV_per_atom": 40, "magnetic_order": "none"}, "notes_on_the_results": {"notes": ["The plasma frequency is 6.54 eV in the ab plane and 4.15 along c, with a root mean square of 5.86. On their own k-mesh, these sums have 0.32 states per eV and atom at the Fermi level.", "The resistivity times λ is 10.8 × 10⁻¹⁶ Ω m² in the ab plane and 24.2 along c, with a harmonic mean of 13.3."]}, "run_times": {"this_property": ["r²SCAN single point with band energies, 2 runs (8 atoms, 288 k-points): 13 s (bands at 60 k-points) and 16 s (bands at 153 k-points) on 4 vCPUs (AMD EPYC).", "r²SCAN single point with band energies, 5 runs (8 atoms, 288 k-points): from 8 s (bands at 320 k-points) to 9 s (bands at 840 k-points) on 16 vCPUs (AMD EPYC), summing to 44 s.", "BoltzTraP2, band interpolation and Boltzmann transport, 4 runs (8 atoms, 5 bands): from 12 s (60 irreducible k-points) to 20 s (840 irreducible k-points) on 4 vCPUs (AMD EPYC), summing to 66 s.", "Together these used 18 vCPU-minutes."]}}